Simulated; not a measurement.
{"kind": "a ferroelectric domain wall in a random alloy", "material": "Al₀.₅₀₀Ga₀.₅₀₀N", "phase": "wurtzite (P6₃mc), whose non-polar parent has flat hexagonal layers. That phase is assumed, and needn't be the stable one, nor switch in practice", "condition": "on its own relaxed lattice", "wall": "180° wall on (21-30), an IDB* with a kink every 2½ cells, whose step moves those kinks", "method": "Plane-wave PAW DFT at 0 K, with no applied field and no zero-point energy, in the DFT code, whose builds are named with the runs below. The main method is r²SCAN+rVV10, on whose forces the structures were relaxed. The periodic cell has 216 sites and two walls, and is 28 Å long. It holds one random arrangement (number 3), with the guests spread evenly over the planes, and its lattice is the single domain's, relaxed in the host's shape. The wall's energy is the mean of four walls, from two cells in which the domains have changed places, so that the alloy's local preference for either domain cancels. One wall was then put at four places, 1.0 Å apart, which climbing elastic bands join. The learned potential PET-MAD proposed starts and steps. It relaxed 6 shaken copies of each single domain, 11 of each place of the wall and several starting paths for each band, and DFT tried the lowest. A copy of a single domain in which a row had reversed wasn't counted, though in a rich alloy one can be lower. The values in r²SCAN, PBEsol, LDA and HSE06 are single points on the main method's structures, stretched as each one's lattice of the pure host is, which tend to agree better than separate relaxations would. In a rich alloy the pure host's stretch leaves the other methods under stress. The DFT code's energies are on a shifted 2×2×1 k-mesh, at a cutoff of 540 eV (510 in HSE06). Its search for lower electronic states was on for each of those points, which were closed shells, without spin. Each step reverses only two columns, so its barrier goes by the few cations in those, and no mean is given.", "numerical_checks": "One arrangement in a small cell is only a sample. Along one series of AlScN the wall's energy strayed from a smooth trend by up to about 20%. Barriers hold only for the cell that is named, since in AlN eight lone defects' effects on one changed by 100% of their mean size, on average, in a cell of twice the area.", "series": ["The 180° wall on (21-30), an IDB* with a kink every 2½ cells, whose step moves those kinks, in AlN alloyed with Ga, in arrangement 3, changing the share of its Al that is replaced", "The 180° wall on (21-30), an IDB* with a kink every 2½ cells, whose step moves those kinks, in AlN with about 50% of its Al replaced, in arrangement 3, changing the guests"], "lab_check": "No measured barrier or binding energy was found, nor any directly measured wall energy, so those are unchecked. The main method met five of six marks on walls' structure and gap, which were set beforehand. At GaN's (10-10) wall one domain's Ga layers lie 7.5 pm along c from the other's N layers, against a measured 8 ± 1 (7% less), and the wall expands by 4.7 pm, against 0 ± 4, which is the miss (1.7% of the planes' spacing; Labat et al., doi:10.1021/acsnano.5b03857). That plane is lower than (11-20), as is seen. The gap there is unchanged within 0.4%, where luminescence suggests a fall of 0.55% (arXiv:1607.04036). That met its mark only barely, so small changes of a gap shouldn't be trusted. In GaN with 31% Sc, the steps between facing columns are 2% larger for the metals, and 15% smaller for N, than those imaged in a film that its authors modelled at that share (arXiv:2312.08645).", "wall_energy_mJ_per_m2": {"r²SCAN+rVV10": 344, "r²SCAN": 327, "PBEsol": 328, "LDA": 351, "HSE06": 325}, "agreement": "The methods agree on the sign of the wall's energy, and span 7% of the largest value.", "frame": "The wall lies in the xy plane, with the domain A above it and B below, and a step moves it upwards, so that B grows. From the non-polar parent, A's cations are shifted against its anions towards +x, and B's towards −x, and at a 90° wall both towards +z as well. A row is a line of atoms along x.", "steps": [{"band": 1, "cations_in_the_rows_that_reverse": {"Al": 2, "Ga": 2}, "barrier_upwards_and_downwards_eV": {"r²SCAN+rVV10": [1.063, 1.139], "r²SCAN": [1.066, 1.138], "PBEsol": [0.987, 1.06], "LDA": [1.033, 1.087], "HSE06": [1.067, 1.126]}}, {"band": 2, "cations_in_the_rows_that_reverse": {"Al": 2, "Ga": 2}, "barrier_upwards_and_downwards_eV": {"r²SCAN+rVV10": [1.329, 1.254], "r²SCAN": [1.334, 1.26], "PBEsol": [1.223, 1.152], "LDA": [1.258, 1.197], "HSE06": [1.321, 1.253]}}, {"band": 3, "cations_in_the_rows_that_reverse": {"Ga": 2, "Al": 2}, "barrier_upwards_and_downwards_eV": {"r²SCAN+rVV10": [1.228, 1.269], "r²SCAN": [1.233, 1.275], "PBEsol": [1.129, 1.169], "LDA": [1.172, 1.207], "HSE06": [1.224, 1.263]}}], "in_r²SCAN+rVV10": {"lattice_Å": {"a": 3.138, "c": 5.083}, "shift_between_the_domains_as_a_share_of_the_pure_host's": 1.05, "wall's_area_in_the_cell_Å2": 84.4, "pure_host's_wall_energy_mJ_per_m2": 292, "bonds_and_charges": {"about": "An ion's neighbours are the counter-ions within 1.27 times the mean of its three shortest bonds.", "in_a_single_domain": {"Ga": {"ions_by_number_of_neighbours": {"4": 54}, "shortest_mean_longest_bond_Å": [1.927, 1.943, 1.963], "least_and_most_Bader_charge": [1.65, 1.67]}, "N": {"least_and_most_Bader_charge": [-2.49, -1.68]}, "Al": {"ions_by_number_of_neighbours": {"4": 54}, "shortest_mean_longest_bond_Å": [1.877, 1.891, 1.91], "least_and_most_Bader_charge": [2.5, 2.5]}}, "within_2.9_Å_of_the_walls": {"Ga": {"ions_by_number_of_neighbours": {"4": 24}, "shortest_mean_longest_bond_Å": [1.895, 1.938, 1.999], "least_and_most_Bader_charge": [1.65, 1.69]}, "N": {"least_and_most_Bader_charge": [-2.49, -1.68]}, "Al": {"ions_by_number_of_neighbours": {"4": 24}, "shortest_mean_longest_bond_Å": [1.847, 1.884, 1.925], "least_and_most_Bader_charge": [2.5, 2.51]}}}}, "gap_on_the_k-mesh,_which_misses_Γ,_in_a_single_domain_and_with_the_walls_eV": {"r²SCAN+rVV10": [4.38, 4.3], "HSE06": [5.24, 5.15]}, "structure_in_r²SCAN+rVV10": {"about": "The atoms within 2.9 Å of the plane where the domains were joined, in Å.", "cell": [[10.167, 0.0, 0.0], [0.0, 8.303, 0.0], [-0.01, 2.963, 27.824]], "atoms": ["Ga -0.428 2.380 -2.761", "N 2.682 2.409 -2.793", "Ga 4.634 2.369 -2.757", "N 7.793 2.412 -2.759", "Al 2.082 4.152 -2.411", "N 0.195 4.192 -2.408", "Al 7.211 4.162 -2.414", "N 5.331 4.142 -2.425", "Al -0.435 7.705 -1.724", "N 2.763 7.693 -1.774", "Al 4.644 7.719 -1.726", "N 7.848 7.684 -1.709", "Ga 2.119 1.167 -1.432", "N 0.131 1.148 -1.390", "Ga 7.203 1.165 -1.425", "N 5.206 1.157 -1.376", "Al -0.434 4.781 -0.734", "N 2.716 4.724 -0.753", "Ga 4.693 4.765 -0.723", "N 7.818 4.797 -0.761", "Ga 2.133 6.501 -0.392", "N 0.155 6.513 -0.404", "Al 7.207 6.516 -0.388", "N 5.295 6.549 -0.421", "Al 0.253 1.793 0.378", "N 2.159 1.739 0.423", "Al 5.342 1.785 0.398", "N 7.245 1.761 0.417", "Ga 2.796 3.506 0.748", "N -0.309 3.540 0.682", "Ga 7.863 3.535 0.722", "N 4.776 3.515 0.762", "Ga 0.243 7.147 1.427", "N 2.242 7.134 1.446", "Ga 5.329 7.137 1.437", "N 7.318 7.151 1.380", "Al 2.822 0.584 1.728", "N -0.399 0.638 1.704", "Al 7.886 0.591 1.719", "N 4.705 0.636 1.743", "Ga 0.285 4.154 2.413", "N 2.231 4.170 2.468", "Al 5.329 4.145 2.434", "N 7.218 4.164 2.422", "Al 2.818 5.933 2.757", "N -0.343 5.942 2.802", "Ga 7.886 5.941 2.758", "N 4.713 5.898 2.794"]}, "run_times": ["r²SCAN+rVV10 relaxation of the unit cell, with starts or steps proposed by the learned potential PET-MAD, and its Berry phases (4 atoms): 26 s on 8 vCPUs (AMD EPYC).", "r²SCAN+rVV10 relaxations and elastic bands of a clean wall in the DFT code, with starts or steps proposed by the learned potential PET-MAD (108 atoms): 710 s on 8 vCPUs (AMD EPYC).", "r²SCAN+rVV10 single points, with a search for lower electronic states (108 atoms): 142 s on 8 vCPUs (AMD EPYC).", "r²SCAN+rVV10 relaxations of the alloy's two single domains, in the DFT code, with starts or steps proposed by the learned potential PET-MAD (216 atoms): 285 s on 16 vCPUs (AMD EPYC).", "r²SCAN+rVV10 relaxations of the alloy with the wall at one place, in the DFT code, with starts or steps proposed by the learned potential PET-MAD, 5 runs (216 atoms): 217 to 661 s each on 16 vCPUs (AMD EPYC, Intel Xeon).", "r²SCAN+rVV10 elastic bands of one step of the wall, in the DFT code, with starts or steps proposed by the learned potential PET-MAD, 3 runs (216 atoms): 770 to 1,615 s each on 16 vCPUs (AMD EPYC, Intel Xeon).", "r²SCAN+rVV10 single points, with a search for lower electronic states (216 atoms): 428 s on 16 vCPUs (AMD EPYC).", "r²SCAN relaxation of the unit cell, with starts or steps proposed by the learned potential PET-MAD, and its Berry phases (4 atoms): 22 s on 8 vCPUs (AMD EPYC).", "r²SCAN single points, with a search for lower electronic states (216 atoms): 674 s on 16 vCPUs (Intel Xeon).", "PBEsol relaxation of the unit cell, with starts or steps proposed by the learned potential PET-MAD, and its Berry phases (4 atoms): 20 s on 8 vCPUs (AMD EPYC).", "PBEsol single points, with a search for lower electronic states (216 atoms): 626 s on 16 vCPUs (Intel Xeon).", "LDA relaxation of the unit cell, with starts or steps proposed by the learned potential PET-MAD, and its Berry phases (4 atoms): 17 s on 8 vCPUs (AMD EPYC).", "LDA single points, with a search for lower electronic states (216 atoms): 341 s on 16 vCPUs (Intel Xeon).", "HSE06 relaxation of the unit cell, with starts or steps proposed by the learned potential PET-MAD (4 atoms): 19 s on 8 vCPUs (AMD EPYC).", "HSE06 single points, with a search for lower electronic states (216 atoms): 15,645 s on 16 vCPUs (Intel Xeon)."]}